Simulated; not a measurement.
{"formula": "La2RuRh3Si4", "space_group": "P-4m2", "property": "vacancy", "of": {"defect": "Si vacancy", "site": ["Si", "2g", 0, 0.5, 0.6196], "charge": 0}, "method": {"name": "r²SCAN supercell, relaxed in a fixed cell", "program": "dft", "known_error": "In 25 pure metals the vacancy's energy was 0.3 eV from the measured one on average and up to 1.1 eV off; no alloy or metallic compound was checked, and of magnetic compounds only two oxides, whose O vacancies were 0.3 and 0.9 eV too high."}, "notes": ["It is in a supercell of 50 atoms that repeats every 9.3 Å.", "In the compound the chemical potential of Si is at most its element's, and wherever it is lower, the vacancy costs less by as much.", "An element's sites are numbered in the order in which the structure lists them."], "structure": {"cell": {"a": 4.151, "c": 10.26}, "sites": [["La", "2g", 0, 0.5, 0.2472], ["Ru", "1a", 0, 0, 0], ["Rh", "1b", 0.5, 0.5, 0], ["Rh", "1c", 0.5, 0.5, 0.5], ["Rh", "1d", 0, 0, 0.5], ["Si", "2g", 0, 0.5, 0.6196], ["Si", "2g", 0, 0.5, 0.8858]], "relaxed_in": "r²SCAN", "starting_structure": "a guess, made by putting other elements into another crystal's structure, and relaxing or resizing it with learned potentials"}, "values": {"formation_energy_with_its_atom_put_in_its_element_eV": 2.9, "the_same_with_no_atom_moved_eV": 3.24, "element_as": "Si (space group Fd-3m)", "change_of_net_moment_muB": 0.0}, "ground_state": {"method": "r²SCAN", "program": "dft", "energy_above_hull_meV_per_atom": 0, "magnetic_order": "none"}, "notes_on_the_results": {"notes": ["Of the sites that DFT relaxed, the cheapest is Si1.", "Relaxing moves the nearest atoms: 4 Rh by 0.07 Å outwards; 1 Si by 0.12 Å outwards.", "A learned potential (PET-OMat) gave DFT its first guesses, and found no other low minimum by pushing the atoms around this vacancy. Also relaxed: Si2, 0.94 eV higher (its largest move is Si's 0.14 Å). That comparison is only on the relaxation's coarser k-points."]}, "run_times": {"this_property": ["The learned potential PET-OMat, relaxations of a supercell with a vacancy (49 atoms, 2 defect positions): 24 s on 16 vCPUs (AMD EPYC).", "r²SCAN relaxation in a fixed cell, 3 runs (18 k-points): from 29 s (49 atoms, 5 steps) to 78 s (50 atoms, 4 steps) on 16 vCPUs, summing to 2.5 min.", "r²SCAN single point, 8 runs: from 18 s (49 atoms, 18 k-points) to 5.5 min (49 atoms, 200 k-points) on 16 vCPUs, summing to 14 min.", "r²SCAN single point (10 atoms, 90 k-points): 19 s on 4 vCPUs (Intel Xeon).", "Together these used 4.5 vCPU-hours.", "Its runs, timed or not, include those on the perfect crystal, but not any shared ones behind its element's energy."]}}